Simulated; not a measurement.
{"formula": "Hg5Sb2Br5", "space_group": "P-1", "property": "electric field gradients and quadrupole couplings", "method": {"name": "r²SCAN+rVV10", "program": "dft", "known_error": "These runs use's own PAW data, which differ from the ground state's."}, "notes": ["The gradients are for atoms at rest. Vzz is the tensor's principal value of largest size. A coupling is the size of eQVzz/h, for the isotope's tabulated quadrupole moment Q (Stone, IAEA, INDC(NDS)-0833, 2021). A site's number counts its element's sites in the structure's order.", "Spin–orbit coupling is left out, which can move the gradients at and beside Hg and Sb. In our tests it moved some heavy elements' by next to nothing, and Bi's in Bi₂Se₃ by over half."], "caution": "Some of these results are doubtful; see the notes after them.", "structure": {"cell": {"a": 6.325, "b": 6.709, "c": 9.588, "alpha": 66.56, "beta": 79.65, "gamma": 76.77}, "sites": [["Hg", "1a", 0, 0, 0], ["Hg", "2i", 0.0447, 0.4736, 0.3595], ["Hg", "2i", 0.3841, 0.929, 0.3181], ["Sb", "2i", 0.1149, 0.2597, 0.1314], ["Br", "1h", 0.5, 0.5, 0.5], ["Br", "2i", 0.2257, 0.9683, 0.6365], ["Br", "2i", 0.4501, 0.3284, -0.0864]], "relaxed_in": "r²SCAN+rVV10", "starting_structure": "a calculated one from the Alexandria database"}, "values": {"sites": {"Hg1": {"Vzz_1e21_V_per_m2": -45.9, "asymmetry": 0.06, "Vzz_axis": "towards a neighbouring Sb", "isotope": "201Hg", "quadrupole_coupling_size_MHz": 430, "highest_NQR_line_MHz": 215}, "Hg2": {"Vzz_1e21_V_per_m2": -24.8, "asymmetry": 0.22, "Vzz_axis": "towards a neighbouring Hg", "isotope": "201Hg", "quadrupole_coupling_size_MHz": 233, "highest_NQR_line_MHz": 117}, "Hg3": {"Vzz_1e21_V_per_m2": -25.7, "asymmetry": 0.45, "Vzz_axis": "towards a neighbouring Sb", "isotope": "201Hg", "quadrupole_coupling_size_MHz": 240, "highest_NQR_line_MHz": 124}, "Sb": {"Vzz_1e21_V_per_m2": 41.8, "asymmetry": 0.03, "isotope": "121Sb", "quadrupole_coupling_size_MHz": 548, "highest_NQR_line_MHz": 164}, "Br1": {"Vzz_1e21_V_per_m2": 39.6, "asymmetry": 0.22, "isotope": "79Br", "quadrupole_coupling_size_MHz": 295, "highest_NQR_line_MHz": 149}, "Br2": {"Vzz_1e21_V_per_m2": 18.8, "asymmetry": 0.93, "isotope": "79Br", "quadrupole_coupling_size_MHz": 140, "highest_NQR_line_MHz": 79.7}, "Br3": {"Vzz_1e21_V_per_m2": 36.5, "asymmetry": 0.12, "isotope": "79Br", "quadrupole_coupling_size_MHz": 273, "highest_NQR_line_MHz": 137}}}, "ground_state": {"method": "r²SCAN+rVV10", "program": "dft", "energy_above_hull_meV_per_atom": 112, "magnetic_order": "none"}, "notes_on_the_results": {"notes": ["At Sb, Br1, Br2 and Br3, a coarser mesh of k-points may change the gradient by up to a quarter, or by 0.04 × 10²¹ V/m² where it is small.", "We haven't compared a gradient at Hg1, Hg2 and Hg3 with measurement, so the known error doesn't cover it.", "Where the asymmetry is near 1, Vzz's sign and axis say little.", "The remaining notes are on the crystal's structure and ground state.", "The crystal's relaxation moved far from the starting structure."]}, "run_times": {"this_property": ["r²SCAN+rVV10 single point with electric field gradients (12 atoms, 540 k-points): 2.0 min on 16 vCPUs (Intel Xeon).", "r²SCAN+rVV10 single point with electric field gradients on a coarser k-mesh as a check (12 atoms, 270 k-points): 54 s on 4 vCPUs (Intel Xeon).", "Together these used 35 vCPU-minutes."]}}